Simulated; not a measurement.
{"material": "amorphous SiO₂/largely crystalline HfO₂ with an oxide layer of 50% Ga and 50% Po", "family": "dipole layers between amorphous silica and largely crystalline hafnia", "design": {"dopant": "Ga", "codopant": "Po", "share": 50}, "added_cations_1e14_per_cm2": {"Ga": 3.63, "Po": 3.63}, "method": "Learned potentials made this structure. NEP89 quenched the two films, and PET-MAD relaxed them, and then, with every mass set to 25 u, melted the middle of the stack at 5000 K, held it at 3200 K for 4.5 ps, cooled it to 1400 K in 9 ps and then to 100 K, and relaxed it. r²SCAN at 500 eV (PAW, Γ point, dipole correction) then relaxed it for up to 12 steps, towards 0.12 eV/Å. Atoms tagged 0 stayed where the potentials put them, and those tagged 2 moved as one body. The undoped stacks' and crystalline oxides' values were calculated beforehand in the DFT code, with the same PAW files. A threshold shift is the vacuum step of a blank, which is the same stack with a layer of HfO₂, less this stack's.", "check_against_measurements": "This method missed its check: for six elements, differences between mean shifts were 0.32 V off, where 0.25 was allowed and predicting no change gives 0.44. That supports a large change's direction, and not its size. The other quantities are unchecked. No measured shift was compared for Ga. No measured shift was compared for Po.", "limits": "There is no silicon channel, gate metal or fixed charge, and the layer was put at the interface by hand. The potentials have no explicit long-range electrostatics. PET-MAD's energies favour large dipoles more than r²SCAN's do, so it probably exaggerates differences between layers. The slab's free faces can set its gap. The melt's height is fixed by an assumed volume for each oxide, which the added thickness mostly repeats.", "note": "This is one small glass. Its step scatters from glass to glass by 0.6 to 1.2 V, depending on the layer, so only the mean of many is a prediction. A state's shares are as the DFT code divides it among the atoms, and another division would give other shares.", "zero_of_the_shifts": "The blank only adds HfO₂ to HfO₂, which should shift nothing, yet its vacuum step lies 0.26 ± 0.05 V from that of the stack with no layer, for an unknown cause. So the zero of these shifts is unsure by about that much, and those from the blank were mostly more negative than the measured ones.", "threshold_shift_of_all_cells_V": {"mean": -0.516, "standard_error": 0.066, "cells": 127, "mean_from_the_stack_with_no_layer": -0.252}, "r2SCAN": {"vacuum_step_hafnia_less_silica_eV": -1.898, "slab_gap_eV": 3.183, "highest_filled_state_shares": {"O": 0.95, "Si": 0.04, "Hf": 0.0, "Ga": 0.01, "Po": 0.0}, "lowest_empty_state_shares": {"O": 0.45, "Si": 0.0, "Hf": 0.06, "Ga": 0.01, "Po": 0.48}, "threshold_shift_V": 0.559, "largest_force_left_eV_per_angstrom": 0.078, "dopants": {"Ga": {"effective_coordination_number": 4.51, "oxygen_bond_angstrom": 1.89, "share_of_its_oxygens_on_Si": 0.44, "share_of_its_oxygens_on_Hf": 0.38}, "Po": {"effective_coordination_number": 4.15, "oxygen_bond_angstrom": 2.126, "share_of_its_oxygens_on_Si": 0.25, "share_of_its_oxygens_on_Hf": 0.5}}, "Si_O_Si_bridges": 44, "oxygens_on_one_Si": 9, "O_O_bonds": 0}, "structure_from_the_learned_potentials": {"cell_angstrom": [10.5, 10.5, 29.0], "elements": "O Si O O O O Si O O O Si O O O Si O O Si O Si O Si O O O Si O Si Si O Si Si O O O O Si O O O O O Si O O O O O Si Si Si Si O O O O O O O O Si O O Si Si Si O O Si O Si O Hf O O O Hf Hf Hf O O O Hf Hf O O O Hf Hf O O Hf O O O O Hf O O Hf Hf Hf O O O O O O Hf O Hf O O O O O Hf O Hf Hf O Hf O Hf O O O O O O Hf O Hf O O O O O Hf Hf O O O O O O O Ga O O Po O O O Ga Ga O O O Po Po O Ga Po O O", "tags": "1010111101100101101110101000101111011100001000010010101001000001011011002222222111221221121211111221122211222111212121212121212122112212121112111111111111111111111111", "positions_angstrom": [[7.015, 1.578, 11.36], [9.276, 6.598, 8.754], [2.922, 0.346, 11.23], [2.996, 5.014, 5.037], [9.239, 4.013, 10.672], [7.438, 6.837, 14.53], [6.8, 2.993, 15.089], [3.447, 10.108, 13.872], [1.563, 6.036, 6.768], [8.591, 6.39, 10.172], [3.329, 0.779, 12.751], [9.256, 2.443, 7.322], [2.486, 1.594, 8.762], [3.782, 2.02, 16.446], [8.118, 1.306, 7.211], [6.9, 9.737, 10.235], [2.073, 1.608, 13.369], [5.619, 5.34, 8.308], [4.992, 1.161, 9.89], [3.47, 0.633, 9.722], [9.141, 5.837, 12.675], [3.418, 9.474, 7.291], [4.925, 6.086, 13.122], [8.483, 7.932, 8.236], [4.695, 1.638, 12.747], [4.455, 5.193, 5.74], [5.246, 6.572, 5.378], [1.819, 4.564, 6.105], [6.243, 1.122, 12.724], [4.248, 5.209, 7.398], [1.334, 2.916, 12.754], [0.32, 3.808, 10.242], [0.199, 3.379, 13.747], [2.54, 4.014, 12.612], [0.328, 7.123, 8.701], [5.646, 7.686, 11.283], [6.715, 8.863, 11.603], [1.781, 6.434, 13.052], [0.644, 3.569, 8.609], [4.739, 2.2, 7.454], [10.146, 8.079, 6.327], [4.772, 8.794, 6.716], [8.548, 7.19, 13.43], [6.522, 4.073, 7.789], [7.016, 1.912, 6.177], [3.622, 9.763, 8.894], [6.17, 6.789, 7.836], [6.191, 9.978, 12.722], [5.922, 2.996, 6.698], [5.887, 7.631, 6.463], [6.578, 0.819, 9.972], [8.675, 8.676, 6.81], [6.977, 5.92, 20.178], [8.685, 10.321, 6.859], [8.121, 3.884, 15.091], [0.257, 4.085, 6.002], [2.465, 3.141, 6.626], [8.027, 8.22, 12.267], [2.119, 8.528, 7.144], [7.323, 1.287, 8.625], [10.026, 3.853, 7.455], [3.101, 0.407, 6.558], [5.366, 3.873, 5.438], [5.34, 6.03, 11.403], [0.922, 7.451, 7.207], [8.401, 5.278, 11.334], [6.837, 5.236, 11.773], [9.201, 5.213, 7.855], [2.285, 5.418, 11.826], [5.413, 5.353, 9.866], [3.167, 1.871, 7.306], [7.318, 8.254, 5.973], [9.718, 2.381, 22.433], [8.363, 9.384, 23.894], [3.112, 5.88, 23.903], [8.363, 5.88, 23.895], [9.731, 5.879, 22.426], [7.061, 4.128, 23.532], [9.73, 9.382, 22.425], [9.424, 5.872, 20.385], [10.168, 2.293, 16.449], [6.91, 9.357, 20.155], [1.816, 7.63, 23.533], [7.068, 7.631, 23.525], [1.661, 3.913, 18.016], [8.304, 0.644, 21.943], [5.913, 2.382, 23.961], [0.256, 2.516, 18.571], [8.227, 7.527, 19.813], [3.054, 4.123, 21.952], [9.736, 7.461, 18.374], [1.808, 0.632, 23.54], [6.788, 7.582, 18.278], [4.227, 9.297, 20.278], [4.242, 4.032, 18.183], [6.782, 4.226, 18.398], [5.573, 9.278, 18.631], [0.66, 2.381, 23.963], [5.583, 4.128, 22.148], [5.654, 2.422, 18.33], [2.859, 4.074, 19.806], [4.478, 5.881, 22.431], [0.335, 4.128, 22.15], [5.923, 5.886, 23.953], [1.673, 7.873, 17.974], [9.497, 2.444, 20.263], [3.067, 7.633, 21.949], [5.582, 0.635, 22.149], [4.466, 2.382, 22.44], [1.709, 2.34, 20.026], [2.984, 0.662, 19.824], [4.229, 5.817, 20.232], [5.924, 9.379, 23.955], [4.668, 0.652, 18.643], [5.593, 7.632, 22.137], [1.72, 5.886, 19.725], [7.061, 0.633, 23.532], [6.989, 2.177, 19.787], [4.478, 9.382, 22.433], [0.263, 9.265, 18.515], [3.104, 2.384, 23.921], [2.832, 7.651, 19.819], [8.305, 4.122, 21.944], [8.232, 4.224, 19.833], [0.671, 5.884, 23.957], [3.767, 9.558, 16.824], [3.112, 9.384, 23.905], [4.224, 2.5, 20.266], [0.334, 0.635, 22.15], [3.053, 0.644, 21.954], [5.64, 5.901, 18.647], [4.262, 7.594, 18.325], [1.81, 4.128, 23.539], [8.355, 2.382, 23.912], [5.551, 3.963, 14.695], [0.345, 7.631, 22.14], [9.7, 4.298, 18.367], [8.318, 7.633, 21.939], [8.077, 0.509, 19.863], [0.657, 5.848, 17.935], [9.496, 9.358, 20.203], [0.67, 9.378, 23.956], [4.581, 7.537, 15.161], [1.732, 9.427, 19.984], [10.224, 9.667, 16.529], [0.841, 2.608, 11.218], [6.588, 2.254, 16.535], [0.672, 6.811, 14.6], [3.587, 6.091, 11.197], [2.568, 5.959, 16.837], [3.538, 7.881, 13.46], [0.157, 5.472, 15.831], [5.276, 5.603, 16.529], [2.059, 8.001, 15.054], [5.9, 5.974, 14.731], [9.894, 3.815, 15.304], [1.139, 5.146, 10.713], [6.98, 1.735, 14.026], [7.197, 10.484, 17.897], [8.756, 0.554, 16.413], [2.551, 0.471, 16.063], [9.52, 0.75, 18.374], [3.237, 7.723, 16.602], [3.67, 4.292, 16.15], [9.824, 7.866, 14.129], [1.685, 0.668, 18.067]]}, "structure_after_r2SCAN": {"cell_angstrom": [10.5, 10.5, 29.0], "elements": "O Si O O O O Si O O O Si O O O Si O O Si O Si O Si O O O Si O Si Si O Si Si O O O O Si O O O O O Si O O O O O Si Si Si Si O O O O O O O O Si O O Si Si Si O O Si O Si O Hf O O O Hf Hf Hf O O O Hf Hf O O O Hf Hf O O Hf O O O O Hf O O Hf Hf Hf O O O O O O Hf O Hf O O O O O Hf O Hf Hf O Hf O Hf O O O O O O Hf O Hf O O O O O Hf Hf O O O O O O O Ga O O Po O O O Ga Ga O O O Po Po O Ga Po O O", "tags": "1010111101100101101110101000101111011100001000010010101001000001011011002222222111221221121211111221122211222111212121212121212122112212121112111111111111111111111111", "positions_angstrom": [[7.096, 1.511, 11.319], [9.276, 6.598, 8.754], [2.98, 0.338, 11.214], [2.996, 5.014, 5.037], [9.318, 3.978, 10.671], [7.59, 6.849, 14.407], [7.09, 2.871, 15.017], [3.565, 10.015, 13.764], [1.563, 6.036, 6.768], [8.593, 6.365, 10.164], [3.453, 0.739, 12.711], [9.256, 2.443, 7.322], [2.486, 1.594, 8.762], [4.064, 1.912, 16.271], [8.118, 1.306, 7.211], [6.918, 9.686, 10.188], [2.239, 1.609, 13.356], [5.619, 5.34, 8.308], [5.018, 1.148, 9.886], [3.492, 0.64, 9.702], [9.278, 5.836, 12.604], [3.418, 9.474, 7.291], [4.992, 5.906, 13.082], [8.483, 7.932, 8.236], [4.834, 1.573, 12.758], [4.455, 5.193, 5.74], [5.246, 6.572, 5.378], [1.819, 4.564, 6.105], [6.374, 1.046, 12.696], [4.248, 5.209, 7.398], [1.523, 2.906, 12.682], [0.39, 3.784, 10.234], [0.447, 3.47, 13.684], [2.747, 3.964, 12.444], [0.328, 7.123, 8.701], [5.802, 7.603, 11.363], [6.85, 8.819, 11.567], [1.925, 6.369, 13.006], [0.644, 3.569, 8.609], [4.739, 2.2, 7.454], [10.146, 8.079, 6.327], [4.772, 8.794, 6.716], [8.735, 7.203, 13.346], [6.522, 4.073, 7.789], [7.016, 1.912, 6.177], [3.622, 9.763, 8.894], [6.17, 6.789, 7.836], [6.28, 9.905, 12.681], [5.922, 2.996, 6.698], [5.887, 7.631, 6.463], [6.595, 0.775, 9.948], [8.675, 8.676, 6.81], [7.464, 5.794, 20.011], [8.685, 10.321, 6.859], [8.408, 3.768, 15.033], [0.257, 4.085, 6.002], [2.465, 3.141, 6.626], [8.226, 8.266, 12.2], [2.119, 8.528, 7.144], [7.323, 1.287, 8.625], [10.026, 3.853, 7.455], [3.101, 0.407, 6.558], [5.366, 3.873, 5.438], [5.444, 5.954, 11.399], [0.922, 7.451, 7.207], [8.484, 5.237, 11.317], [6.936, 5.147, 11.775], [9.201, 5.213, 7.855], [2.405, 5.398, 11.75], [5.478, 5.29, 9.874], [3.167, 1.871, 7.306], [7.318, 8.254, 5.973], [10.232, 2.25, 22.273], [8.877, 9.253, 23.734], [3.627, 5.749, 23.744], [8.877, 5.749, 23.735], [10.245, 5.748, 22.267], [7.576, 3.997, 23.373], [10.245, 9.251, 22.265], [9.934, 5.742, 20.196], [10.55, 2.177, 16.32], [7.372, 9.227, 20.001], [2.33, 7.499, 23.374], [7.582, 7.5, 23.365], [2.103, 3.791, 17.871], [8.819, 0.513, 21.783], [6.427, 2.252, 23.802], [0.719, 2.378, 18.444], [8.689, 7.396, 19.663], [3.569, 3.992, 21.792], [10.172, 7.377, 18.223], [2.322, 0.501, 23.381], [7.244, 7.451, 18.127], [4.718, 9.163, 20.116], [4.662, 3.904, 18.042], [7.212, 4.1, 18.265], [6.047, 9.149, 18.464], [1.175, 2.25, 23.803], [6.098, 3.997, 21.989], [6.078, 2.32, 18.263], [3.313, 3.958, 19.672], [4.993, 5.75, 22.271], [0.849, 3.997, 21.99], [6.437, 5.755, 23.793], [2.108, 7.754, 17.888], [9.996, 2.325, 20.12], [3.581, 7.502, 21.789], [6.097, 0.504, 21.989], [4.98, 2.251, 22.28], [2.202, 2.22, 19.89], [3.46, 0.528, 19.677], [4.724, 5.698, 20.072], [6.438, 9.248, 23.795], [5.13, 0.514, 18.472], [6.108, 7.501, 21.977], [2.21, 5.755, 19.589], [7.576, 0.502, 23.372], [7.492, 2.045, 19.633], [4.992, 9.251, 22.273], [0.73, 9.165, 18.4], [3.618, 2.252, 23.762], [3.313, 7.528, 19.683], [8.82, 3.991, 21.785], [8.698, 4.093, 19.678], [1.186, 5.753, 23.798], [4.074, 9.47, 16.675], [3.626, 9.253, 23.745], [4.729, 2.377, 20.104], [0.849, 0.504, 21.99], [3.568, 0.513, 21.794], [6.096, 5.788, 18.474], [4.703, 7.488, 18.152], [2.324, 3.997, 23.38], [8.869, 2.252, 23.752], [5.844, 3.84, 14.617], [0.859, 7.5, 21.98], [10.127, 4.147, 18.201], [8.832, 7.502, 21.78], [8.547, 0.363, 19.723], [1.057, 5.74, 17.843], [9.976, 9.246, 20.064], [1.185, 9.247, 23.796], [4.833, 7.477, 15.015], [2.217, 9.314, 19.861], [10.724, 9.591, 16.404], [0.941, 2.576, 11.186], [6.92, 2.104, 16.446], [0.868, 6.773, 14.545], [3.68, 6.158, 11.157], [2.907, 5.847, 16.679], [3.704, 7.793, 13.371], [0.421, 5.431, 15.791], [5.606, 5.519, 16.4], [2.296, 7.911, 14.984], [6.119, 5.874, 14.593], [10.176, 3.764, 15.286], [1.222, 5.124, 10.679], [7.212, 1.617, 13.949], [7.72, 10.291, 17.731], [9.228, 0.415, 16.29], [2.855, 0.358, 15.944], [9.981, 0.63, 18.247], [3.575, 7.622, 16.482], [4.002, 4.167, 16.066], [10.011, 7.84, 14.086], [2.103, 0.558, 17.962]]}, "run_times": ["melt and quench of 2 cells with the learned potential PET-MAD, 64 runs (166 atoms): 2,006 to 6,921 s each on 4 vCPUs (AMD EPYC, Intel Xeon).", "r²SCAN relaxation, 128 runs (166 atoms): 451 to 1,874 s each on 16 vCPUs (AMD EPYC, Intel Xeon).", "HSE06 single point, 4 runs (166 atoms): 658 to 1,834 s each on 16 vCPUs (AMD EPYC, Intel Xeon)."]}